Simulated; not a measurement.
{"formula": "NbC", "space_group": "Fm-3m", "property": "relaxed structure and ground state", "method": {"name": "revPBE+D3", "program": "dft", "in_general": "The crystal is relaxed with density functional theory in a plane-wave PAW code, using revPBE+D3, with spin. That is revPBE, a GGA functional, with the D3(BJ) correction for dispersion forces. DFT starts from a learned potential's guess (PET-MAD or PET-OMat) where that lies near the starting structure, and from the starting structure too where the guess goes far. A few collinear magnetic orders are tried wherever a moment survives, and the relaxation keeps the starting symmetry unless such an order lowers it. All this is at 0 K, for perfectly ordered crystals, without zero-point energy, spin–orbit coupling or a Hubbard U."}, "structure": {"cell": {"a": 4.43}, "sites": [["Nb", "4a", 0, 0, 0], ["C", "4b", 0.5, 0.5, 0.5]], "relaxed_in": "revPBE+D3", "starting_structure": "a measured one from the Crystallography Open Database", "before_relaxation": {"space_group": "Fm-3m", "cell": {"a": 4.469}, "sites": [["Nb", "4a", 0, 0, 0], ["C", "4b", 0.5, 0.5, 0.5]]}}, "values": {"volume_Å3_per_atom": 10.87, "density_g_per_cm3": 8.02, "formation_energy_eV_per_atom": -0.613, "band_gap_eV": 0.0, "magnetic_order": "none"}, "measured": ["Measured at an unlisted temperature: a = 4.469 Å (Wyckoff, Crystal Structures, volume 1, 1963; COD 9008682). The relaxed volume is 2.6% smaller."], "notes_on_the_results": {"notes": ["Relaxed NbC: space group Fm-3m, 2 atoms in the primitive cell, 10.87 Å³ per atom, 8.02 g/cm³", "Neighbours: Nb has 6 C at 2.22 Å and 12 Nb at 3.13 Å [NbC₆ octahedron]. C has 6 Nb at 2.22 Å.", "Formation energy: −0.613 eV per atom, from bcc Nb (space group Im-3m) and graphite (space group P6_3/mmc).", "Magnetism: no moments. No lower state came from starting with parallel spins.", "Band gap (revPBE+D3): none, so it is a metal. The density of states at the Fermi level, averaged over about 0.1 eV, is 0.35 per eV per atom."]}, "run_times": {"this_calculation": ["revPBE+D3 single point, 4 runs (2 atoms): from 2 s to 3 s (both of those: 14×14×14 k-mesh, spin-polarised, light settings) on 4 vCPUs, summing to 10 s.", "revPBE+D3 relaxation, 2 runs (2 atoms): 4 s (21×21×21 k-mesh, 3 steps) and 9 s (16×16×16 k-mesh, 5 steps) on 4 vCPUs.", "revPBE+D3 single point with band energies (2 atoms, 2,000 k-points, bands at 298 k-points): 5 s on 4 vCPUs (Intel Xeon).", "s-dftd3, D3 dispersion energies at several volumes (2 atoms): 1 s on 4 vCPUs (AMD EPYC).", "Together these used 1.9 vCPU-minutes."]}}